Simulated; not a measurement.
{"formula": "La5Ni4", "space_group": "C2/m", "property": "electric field gradients and quadrupole couplings", "method": {"name": "r²SCAN", "program": "our DFT code", "known_error": "In our tests on 74 crystals, 83 quadrupole couplings of various elements lay typically 10% from the measured ones, and within 25% four times in five, though small ones can be far off."}, "notes": ["The gradients are for atoms at rest. Vzz is the tensor's principal value of largest size. A coupling is the size of eQVzz/h, for the isotope's tabulated quadrupole moment Q (Stone, IAEA, INDC(NDS)-0833, 2021). A site's number counts its element's sites in the structure's order."], "caution": "Some of these results are doubtful; see the notes after them.", "values": {"sites": {"La1": {"Vzz_1e21_V_per_m2": 9.23, "asymmetry": 0.02, "Vzz_axis": "at 89° to its shortest bond (to Ni)", "isotope": "139La", "quadrupole_coupling_size_MHz": 46.0, "highest_NQR_line_MHz": 9.85}, "La2": {"Vzz_1e21_V_per_m2": -2.5, "asymmetry": 0.46, "Vzz_axis": "at 76° to its shortest bond (to Ni)", "isotope": "139La", "quadrupole_coupling_size_MHz": 12.4, "highest_NQR_line_MHz": 2.61}, "La3": {"Vzz_1e21_V_per_m2": -1.13, "asymmetry": 0.28, "Vzz_axis": "at 48° to its shortest bond (to Ni)", "isotope": "139La", "quadrupole_coupling_size_MHz": 5.64, "highest_NQR_line_MHz": 1.2}, "Ni1": {"Vzz_1e21_V_per_m2": 5.48, "asymmetry": 0.67, "isotope": "61Ni", "quadrupole_coupling_size_MHz": 21.5, "highest_NQR_line_MHz": 11.5}, "Ni2": {"Vzz_1e21_V_per_m2": 5.05, "asymmetry": 0.21, "isotope": "61Ni", "quadrupole_coupling_size_MHz": 19.8, "highest_NQR_line_MHz": 9.97}}}, "structure": {"cell": {"a": 11.979, "b": 3.823, "c": 10.289, "beta": 109.61}, "sites": [["La", "2a", 0, 0, 0], ["La", "4i", 0.0995, 0, 0.3966], ["La", "4i", 0.224, 0, 0.817], ["Ni", "4i", 0.3986, 0, 0.394], ["Ni", "4i", 0.4603, 0, 0.1788]], "relaxed_in": "r²SCAN", "starting_structure": "a calculated one from the Alexandria database"}, "ground_state": {"method": "r²SCAN", "program": "our DFT code", "energy_above_hull_meV_per_atom": 16, "magnetic_order": "none"}, "notes_on_the_results": {"notes": ["The gradient at Ni1 and Ni2 is less sure than the known error says. In our repeats of gradients over 0.3 × 10²¹ V/m² that passed our other checks, our DFT code's and VASP's sizes differed by over a quarter at 17 of 48 sites of Ni and 12 of 44 of Ir, against 4% of all others.", "At Ni1 and Ni2, a coarser mesh of k-points may change the gradient by up to a quarter, or by 0.04 × 10²¹ V/m² where it is small."]}, "run_times": {"this_property": ["Our DFT code, r²SCAN single point with electric field gradients, 2 runs (9 atoms): 22 s (864 k-points) and 47 s (2,058 k-points) on 16 vCPUs (AMD EPYC)."]}}